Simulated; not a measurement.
{"formula": "La4RhIn12", "space_group": "Im-3m", "property": "orbital make-up of the electronic states", "method": {"name": "r²SCAN, with Löwdin's projections of the states", "program": "our DFT code", "known_error": "In our tests on 61 crystals, our DFT code and VASP agreed within 0.05 eV on a centre and 1 point on a share nine times in ten, but another choice of orbitals often changes a share by 10 to 60% of itself, and typically moves a centre by 0.1 eV, or by 0.3 for an early metal's d and 0.7 for a metal's p."}, "notes": ["Our DFT code projects the states on free atoms' orbitals, made orthogonal by Löwdin's method, and our own script averages over energy, so counts and shares are approximate.", "A shell's centre is the mean energy of the middle 80% of its filled states, over all its element's atoms, and its marks are the means around their 10% and 90% points. Its count includes its share of the bonds, so a formally empty shell has one too.", "Energies are from the Fermi level, and states are counted down to −12 eV, or −17 for La 5d, In 5s and In 5p. A shell may have gaps between its marks, so its centre is a mean and needn't be a level. Weight in a distant band can pull a mark far out, and the centre too.", "Densities of states are of both spins, and are converged to about 5%, except beside narrow peaks and in dips. Those at the Fermi level are averaged over about 0.1 eV, so beside a steep edge they take in its tail.", "The rest of the states lies in shells that aren't named, such as most elements' outer s, or in no orbital, as between the atoms. Most metals' empty p shells aren't projected on, so their neighbours' counts and shares take in part of that weight.", "The d shell of La is wide enough to take in part of the neighbours' states, so its weight in the filled states and at the Fermi level can be too high.", "The f shell of La is empty in the free atom, so its count is mixed in from other states, and its weight in the filled states and at the Fermi level depends much on the projection.", "These states are calculated without spin–orbit coupling, which would split In 5p."], "structure": {"cell": {"a": 9.573}, "sites": [["La", "8c", 0.25, 0.25, 0.25], ["Rh", "2a", 0, 0, 0], ["In", "12d", 0.25, 0, 0.5], ["In", "12e", 0.2807, 0, 0]], "relaxed_in": "r²SCAN", "starting_structure": "a calculated one from the Alexandria database"}, "values": {"filled_shells": {"La 5d": {"electrons_per_atom": 2.4, "centre_eV": -2.07, "lower_mark_eV": -5.7, "upper_mark_eV": -0.4}, "La 4f": {"electrons_per_atom": 0.1, "centre_eV": -1.19, "lower_mark_eV": -4.0, "upper_mark_eV": -0.2}, "Rh 4d": {"electrons_per_atom": 8.5, "centre_eV": -2.23, "lower_mark_eV": -3.6, "upper_mark_eV": -1.0}, "In 5s": {"electrons_per_atom": 1.1, "centre_eV": -5.32, "lower_mark_eV": -7.9, "upper_mark_eV": -2.4}, "In 5p": {"electrons_per_atom": 1.9, "centre_eV": -2.56, "lower_mark_eV": -6.6, "upper_mark_eV": -0.6}}, "states_at_the_fermi_level_per_eV_per_atom": 0.33, "mean_states_per_eV_per_atom_in_ranges_from_the_fermi_level": {"−1.5 to 0 eV": 0.62, "−0.3 to 0 eV": 0.47, "0 to 0.3 eV": 0.32, "0 to 1.5 eV": 0.5}, "shares_at_the_fermi_level_percent": {"In 5p": 43, "La 5d": 29, "In 5s": 12, "La 4f": 6, "Rh 4d": 6, "the rest": 3}, "states_at_the_fermi_level_per_eV_per_atom_of_its_element": {"La 5d": 0.41, "La 4f": 0.091, "Rh 4d": 0.36, "In 5s": 0.056, "In 5p": 0.2}}, "ground_state": {"method": "r²SCAN", "program": "our DFT code", "energy_above_hull_meV_per_atom": 0, "magnetic_order": "none"}, "notes_on_the_results": {"notes": ["Within 1.5 eV of the Fermi level the density of states, per eV and atom and averaged over about 0.1 eV, is highest (0.98) at the upper end of that range. Within 1.5 eV of the Fermi level it is lowest (0.29) at +0.15 eV."]}, "run_times": {"this_property": ["Our DFT code, r²SCAN single point with density of states (17 atoms, 6×6×6 k-mesh, 10×10×10 k-mesh for the density of states): 30 s on 16 vCPUs (AMD EPYC)."]}}